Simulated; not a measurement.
{"material": "ZrIr₃ on GaN(0001)", "family": "contacts to nitride semiconductors", "design": {"semiconductor": "GaN", "face": "(0001)", "contact": "ZrIr3"}, "name": "ZrIr₃ on GaN(0001)", "semiconductor": "GaN", "semiconductor_face": "(0001)", "contact": "ZrIr3", "contact_structure": "relaxed from COD 1523584", "contact_space_group": "Pm-3m", "spin": "none, so any magnetic order is left out", "terminating_element": null, "segregated_element": null, "method": "Periodic cells of alternating semiconductor and contact, each with two interfaces and its own orientation of the contact, which takes the strain. The learned potential PET-MAD chose each cell's endings and arrangement. Our DFT code then relaxed all but the semiconductor's middle in r²SCAN (PAW, 480 eV). A barrier joins r²SCAN's Fermi level to the bulk's HSE06 band edges through the electrostatic potential in that middle, with spin–orbit coupling in the valence edge. It is the named face's, and the interface energy is the mean of that face's and the opposite one's. The interface energy is against the bulk semiconductor and the strained contact, whose strain energy is the learned potential's, at the chemical potentials given, which are in the middle of any range that is left free, and against the pure element for any added atoms. That with no reservoir has each cell at the potentials that favour it least, of those that the two crystals allow. A relaxation has settled once its forces are under 0.12 eV/Å and the next step promises under 0.03 eV, or once they are under 0.35 eV/Å and two steps have gained under 0.03 eV.", "check_against_measurements": {"summary": "This method failed its comparison with measurements on such contacts. Against published electron barriers of 13 contacts on GaN and AlN, it was 1.16 eV off (root mean square), though studies of n-type and p-type layers differ by more than that among themselves. Within one study, the difference between two contacts was 1.00 eV off, which is worse than the 0.42 eV of predicting none. AlGaN₂, BN, most compounds and interface energies are unchecked. That comparison came before the search was made to favour stoichiometric faces, and a rerun of most of its cases was still worse than predicting none. The calculated gaps of GaN and AlN are 3.15 and 5.61 eV, against a measured 3.43 (Liu et al., MRS Proceedings) and 6.02 (Physical Review B 82, 075208, 2010). So these values are this method's, and aren't known to be a real contact's.", "properties": {}}, "notes": ["on this polar face the barrier is rough, as the potential's slope in the semiconductor's middle is followed in a straight line to the face", "every interface is clean and at 0 K; the search lets the outer 3 to 4 Å of each crystal mix, which for a reactive metal can take up most or all of the contact, as that may be only 11 Å thick", "the search is short and can miss the lowest arrangement, and the barriers have no image lowering or band bending", "the k-mesh is shifted to leave out the zone's centre, so states at a band's very edge aren't sampled; a negative barrier means that the Fermi level lies in the band, and its size is rough", "VASP supplied the band edges' small steps from the k-mesh to the true extrema, and the spin–orbit shift", "in choosing the cells, any more or less N than a stoichiometric face has was priced at whichever end of the semiconductor's range of chemical potentials favours it least", "the search could add or remove outer atoms, so the element that meets the contact needn't be the one that usually ends this face"], "electron_barrier_eV": 1.52, "hole_barrier_eV": 1.63, "hse06_band_gap_eV": 3.15, "interface_energy_J_per_m2": 1.52, "interface_energy_with_no_reservoir_J_per_m2": 2.06, "values_are": "means over the cells", "cells_without_a_result": 0, "barrier_standard_error_eV": 0.19, "barrier_standard_error_is": "from the 0.27 eV by which such a contact's cells usually scatter", "chemical_potentials_against_the_elements_eV": {"Ga": -0.65, "N": -0.65, "Zr": -1.61, "Ir": -0.54}, "cells": [{"contact_face": "(111)", "contact_strains_percent": [-1.3, -1.3], "area_angstrom2": 26.4, "formula": "Ga26Ir18N24Zr6", "electron_barrier_eV": 1.54, "hole_barrier_eV": 1.62, "interface_energy_J_per_m2": 1.48, "rough_electron_barrier_at_the_opposite_face_eV": 2.14, "k_mesh": [6, 6, 1], "largest_force_eV_per_angstrom": 0.074, "relaxation_settled": true, "thickest_mixed_layer_angstrom": 0.0, "contact_atoms": 24, "contact_atoms_over_3.6_angstrom_from_the_semiconductors": 16, "structure_from_the_learned_potential": {"lattice_angstrom": [[0.0, 5.523, 0.0], [-4.783, -2.761, 0.0], [-0.013, -1.84, 36.403]], "species": ["Zr", "Ir", "Ir", "Ir", "Ir", "Ir", "Ir", "Zr", "Ga", "Ga", "N", "N", "N", "Ga", "Ga", "Ga", "N", "N", "N", "Ga", "Ga", "Ga", "N", "N", "N", "Ga", "Ga", "Ga", "N", "N", "N", "Ga", "Ga", "Ga", "N", "N", "N", "Ga", "Ga", "Ga", "N", "N", "N", "Ga", "Ga", "Ga", "N", "N", "N", "Ga", "Ga", "Ga", "N", "N", "Ga", "Ga", "Ga", "N", "Zr", "Ir", "Ir", "Ir", "Ir", "Ir", "Ir", "Zr", "Zr", "Ir", "Ir", "Ir", "Zr", "Ir", "Ir", "Ir"], "cartesian_positions_angstrom": [[-1.595, -0.923, -14.139], [-3.971, 3.191, -14.06], [-1.622, 1.836, -14.06], [-3.972, 0.479, -14.06], [-3.198, -0.925, -11.818], [-0.792, 0.467, -11.818], [-0.791, 3.209, -11.817], [-3.188, 1.837, -11.597], [-1.593, -0.924, -9.932], [-4.782, -0.927, -9.924], [-3.185, 1.841, -8.168], [-1.591, -0.921, -8.046], [-4.78, -0.921, -8.044], [-3.183, 0.066, -7.463], [-1.65, 2.731, -7.462], [-4.724, 2.725, -7.462], [-3.187, 0.0, -5.506], [0.003, 0.0, -5.505], [-1.594, 2.761, -5.505], [0.002, 1.842, -4.874], [-1.592, -0.92, -4.874], [-3.187, 1.841, -4.866], [0.0, 1.841, -2.917], [-1.594, -0.92, -2.917], [-3.188, 1.841, -2.917], [-3.188, 0.0, -2.277], [0.0, 0.0, -2.277], [-1.594, 2.761, -2.277], [-3.188, 0.0, -0.32], [0.0, 0.0, -0.32], [-1.594, 2.761, -0.32], [0.0, 1.841, 0.32], [-1.594, -0.92, 0.32], [-3.188, 1.841, 0.32], [0.0, 1.841, 2.277], [-1.594, -0.92, 2.277], [-3.188, 1.841, 2.277], [-3.188, 0.0, 2.917], [0.0, 0.0, 2.917], [-1.594, 2.761, 2.917], [-3.19, -0.002, 4.876], [-0.0, -0.0, 4.862], [-1.596, 2.761, 4.88], [0.0, 1.831, 5.507], [-1.587, -0.913, 5.507], [-3.199, 1.843, 5.508], [-4.78, -0.942, 7.463], [-3.211, 1.847, 7.464], [-1.58, -0.907, 7.464], [-0.002, 0.0, 8.163], [-1.597, 2.761, 8.048], [-3.191, -0.0, 8.074], [-1.598, 2.759, 9.96], [-3.192, -0.001, 10.003], [-3.11, 1.807, 10.724], [-1.668, 4.545, 10.724], [-0.015, 1.926, 10.723], [-0.005, -0.003, 10.233], [-0.012, -0.006, 13.104], [-0.031, 2.723, 13.174], [-2.42, 1.401, 13.173], [-2.371, 4.134, 13.173], [-4.01, -1.392, 15.417], [-3.996, 1.384, 15.418], [-1.595, -0.015, 15.419], [-1.61, 2.756, 15.459], [-3.202, -0.004, 17.712], [-0.802, 4.136, 17.735], [-0.813, 1.366, 17.735], [-3.205, 2.762, 17.736], [-0.014, -0.004, 20.048], [-2.407, 1.37, 20.01], [-2.409, 4.142, 20.012], [-4.788, -0.004, 20.012]]}, "structure_relaxed_in_r2scan": {"lattice_angstrom": [[0.0, 5.523, 0.0], [-4.783, -2.761, 0.0], [-0.002, -1.824, 36.405]], "species": ["Zr", "Ir", "Ir", "Ir", "Ir", "Ir", "Ir", "Zr", "Ga", "Ga", "N", "N", "N", "Ga", "Ga", "Ga", "N", "N", "N", "Ga", "Ga", "Ga", "N", "N", "N", "Ga", "Ga", "Ga", "N", "N", "N", "Ga", "Ga", "Ga", "N", "N", "N", "Ga", "Ga", "Ga", "N", "N", "N", "Ga", "Ga", "Ga", "N", "N", "N", "Ga", "Ga", "Ga", "N", "N", "Ga", "Ga", "Ga", "N", "Zr", "Ir", "Ir", "Ir", "Ir", "Ir", "Ir", "Zr", "Zr", "Ir", "Ir", "Ir", "Zr", "Ir", "Ir", "Ir"], "cartesian_positions_angstrom": [[-1.598, -0.932, -14.12], [-3.978, 3.195, -14.071], [-1.613, 1.827, -14.077], [-3.973, 0.477, -14.082], [-3.204, -0.922, -11.82], [-0.786, 0.474, -11.823], [-0.789, 3.205, -11.822], [-3.186, 1.839, -11.673], [-1.592, -0.918, -9.941], [-4.78, -0.922, -9.907], [-3.186, 1.841, -8.152], [-1.592, -0.92, -8.064], [-4.781, -0.919, -8.041], [-3.182, 0.069, -7.462], [-1.654, 2.732, -7.462], [-4.723, 2.724, -7.463], [-3.186, 0.001, -5.503], [0.0, -0.001, -5.503], [-1.593, 2.762, -5.503], [0.001, 1.841, -4.877], [-1.594, -0.92, -4.874], [-3.187, 1.841, -4.868], [0.0, 1.841, -2.917], [-1.594, -0.92, -2.917], [-3.188, 1.841, -2.917], [-3.188, 0.0, -2.277], [0.0, 0.0, -2.277], [-1.594, 2.761, -2.277], [-3.188, 0.0, -0.32], [0.0, 0.0, -0.32], [-1.594, 2.761, -0.32], [0.0, 1.841, 0.32], [-1.594, -0.92, 0.32], [-3.188, 1.841, 0.32], [0.0, 1.841, 2.277], [-1.594, -0.92, 2.277], [-3.188, 1.841, 2.277], [-3.188, 0.0, 2.917], [0.0, 0.0, 2.917], [-1.594, 2.761, 2.917], [-3.191, -0.001, 4.876], [-0.002, -0.001, 4.862], [-1.596, 2.76, 4.88], [-0.0, 1.83, 5.507], [-1.59, -0.915, 5.508], [-3.2, 1.842, 5.507], [-4.783, -0.942, 7.462], [-3.212, 1.844, 7.462], [-1.585, -0.91, 7.463], [-0.005, -0.003, 8.158], [-1.599, 2.758, 8.059], [-3.194, -0.003, 8.079], [-1.602, 2.756, 9.97], [-3.197, -0.004, 10.014], [-3.124, 1.81, 10.738], [-1.662, 4.547, 10.729], [-0.021, 1.912, 10.738], [-0.009, -0.005, 10.197], [-0.01, -0.005, 13.133], [-0.028, 2.725, 13.168], [-2.425, 1.396, 13.172], [-2.363, 4.129, 13.163], [-3.996, -1.384, 15.424], [-4.001, 1.382, 15.422], [-1.594, -0.009, 15.425], [-1.607, 2.754, 15.446], [-3.192, -0.0, 17.728], [-0.804, 4.13, 17.722], [-0.805, 1.378, 17.719], [-3.196, 2.764, 17.719], [-0.006, 0.0, 20.028], [-2.396, 1.386, 20.024], [-2.398, 4.144, 20.026], [-4.788, -0.0, 20.023]]}}, {"contact_face": "(100)", "contact_strains_percent": [-1.3, -5.0], "area_angstrom2": 44.0, "formula": "Ga45Ir29N45Zr12", "electron_barrier_eV": 1.5, "hole_barrier_eV": 1.65, "interface_energy_J_per_m2": 1.56, "rough_electron_barrier_at_the_opposite_face_eV": 0.89, "k_mesh": [6, 4, 1], "largest_force_eV_per_angstrom": 0.091, "relaxation_settled": true, "thickest_mixed_layer_angstrom": 0.0, "contact_atoms": 41, "contact_atoms_over_3.6_angstrom_from_the_semiconductors": 30, "structure_from_the_learned_potential": {"lattice_angstrom": [[0.0, 5.523, 0.0], [-7.971, -2.761, 0.0], [-2.668, -2.514, 38.055]], "species": ["Ir", "Ir", "Ir", "Ir", "Ir", "Ir", "Zr", "Ir", "Ir", "Zr", "Zr", "N", "N", "N", "N", "N", "Ga", "Ga", "Ga", "Ga", "Ga", "N", "N", "N", "N", "N", "Ga", "Ga", "Ga", "Ga", "Ga", "N", "N", "N", "N", "N", "Ga", "Ga", "Ga", "Ga", "Ga", "N", "N", "N", "N", "N", "Ga", "Ga", "Ga", "Ga", "Ga", "N", "N", "N", "N", "N", "Ga", "Ga", "Ga", "Ga", "Ga", "N", "N", "N", "N", "N", "Ga", "Ga", "Ga", "Ga", "Ga", "N", "N", "N", "N", "N", "Ga", "Ga", "Ga", "Ga", "Ga", "N", "N", "N", "N", "N", "Ga", "Ga", "Ga", "Ga", "Ga", "N", "N", "N", "N", "Ga", "Ga", "N", "Ga", "Ga", "Ga", "Zr", "Ir", "Ir", "Zr", "Zr", "Ir", "Ir", "Ir", "Ir", "Ir", "Ir", "Ir", "Zr", "Zr", "Zr", "Ir", "Ir", "Ir", "Ir", "Ir", "Ir", "Ir", "Ir", "Ir", "Zr", "Zr", "Zr", "Ir", "Ir", "Ir"], "cartesian_positions_angstrom": [[-7.17, -1.322, -14.79], [-7.168, 1.439, -14.791], [-1.876, 4.197, -14.752], [-4.492, -1.327, -14.752], [-4.49, 1.438, -14.745], [-1.88, 1.443, -14.743], [-3.184, 0.048, -12.791], [-0.431, 0.054, -12.805], [-5.938, 0.053, -12.804], [-5.629, 2.826, -12.737], [-0.738, 2.828, -12.734], [-1.569, 2.759, -10.719], [-4.799, 2.758, -10.72], [-6.384, -0.006, -10.725], [-7.957, 2.754, -10.725], [-3.185, 0.007, -10.628], [-3.184, 1.869, -10.074], [-4.78, -0.926, -10.057], [-1.589, 4.597, -10.056], [-6.378, 1.809, -10.019], [-7.962, -0.954, -10.019], [-3.186, 1.855, -8.119], [-4.789, -0.92, -8.106], [-1.583, 4.603, -8.105], [-6.38, 1.836, -8.092], [-7.963, -0.926, -8.092], [-3.186, 0.008, -7.48], [-1.595, 2.765, -7.46], [-4.777, 2.765, -7.46], [-6.37, -0.006, -7.442], [-0.002, 5.517, -7.442], [-6.376, -0.0, -5.504], [-3.187, 0.001, -5.524], [-4.781, 2.761, -5.514], [0.001, -0.0, -5.504], [-1.593, 2.761, -5.513], [-0.0, 1.842, -4.863], [-4.777, -0.92, -4.867], [-6.373, 1.842, -4.863], [-1.597, 4.602, -4.867], [-3.187, 1.839, -4.868], [0.0, 1.841, -2.917], [-4.783, -0.92, -2.917], [-6.377, 1.841, -2.917], [-1.594, 4.602, -2.917], [-3.188, 1.841, -2.917], [-6.377, 0.0, -2.277], [-3.188, 0.0, -2.277], [-4.783, 2.761, -2.277], [0.0, 0.0, -2.277], [-1.594, 2.761, -2.277], [-6.377, 0.0, -0.32], [-3.188, 0.0, -0.32], [-4.783, 2.761, -0.32], [0.0, 0.0, -0.32], [-1.594, 2.761, -0.32], [0.0, 1.841, 0.32], [-4.783, -0.92, 0.32], [-6.377, 1.841, 0.32], [-1.594, 4.602, 0.32], [-3.188, 1.841, 0.32], [0.0, 1.841, 2.277], [-4.783, -0.92, 2.277], [-6.377, 1.841, 2.277], [-1.594, 4.602, 2.277], [-3.188, 1.841, 2.277], [-6.377, 0.0, 2.917], [-3.188, 0.0, 2.917], [-4.783, 2.761, 2.917], [0.0, 0.0, 2.917], [-1.594, 2.761, 2.917], [-6.372, -0.01, 4.871], [-3.189, 0.01, 4.877], [-4.77, 2.764, 4.875], [-0.007, -0.01, 4.871], [-1.609, 2.765, 4.875], [-0.012, 1.841, 5.479], [-4.768, -0.921, 5.516], [-6.366, 1.841, 5.479], [-1.611, 4.602, 5.517], [-3.189, 1.839, 5.542], [-0.023, 1.832, 7.419], [-6.358, 1.832, 7.419], [-4.755, -0.918, 7.48], [-1.626, 4.605, 7.482], [-3.191, 1.849, 7.526], [-3.191, 0.023, 8.19], [-7.96, 2.742, 8.013], [-6.392, -0.02, 8.012], [-1.577, 2.77, 8.13], [-4.805, 2.77, 8.13], [-7.921, 2.675, 9.925], [-6.434, -0.086, 9.924], [-1.532, 2.791, 10.11], [-4.851, 2.791, 10.11], [-6.407, 1.667, 10.688], [-7.946, -1.094, 10.689], [-3.192, 0.084, 10.257], [-1.516, 4.673, 10.767], [-4.868, -0.851, 10.768], [-3.19, 2.056, 10.837], [-3.194, 0.182, 13.077], [-0.551, 0.361, 13.119], [-5.837, 0.358, 13.118], [-5.834, 3.11, 13.197], [-0.555, 3.111, 13.198], [-3.195, 2.95, 13.236], [-7.184, 1.716, 15.153], [-7.173, -1.046, 15.154], [-4.519, -1.075, 15.168], [-1.866, 4.448, 15.171], [-4.522, 1.646, 15.176], [-1.863, 1.646, 15.176], [-3.193, 0.3, 17.229], [-0.542, 3.066, 17.208], [-5.849, 3.066, 17.209], [-3.194, 3.054, 17.188], [-0.534, 0.306, 17.201], [-5.856, 0.305, 17.198], [-1.866, 1.686, 19.233], [-7.178, 1.68, 19.226], [-4.524, -1.077, 19.225], [-4.522, 1.683, 19.23], [-1.863, 4.443, 19.229], [-7.18, -1.076, 19.228], [-3.189, 0.305, 21.249], [-0.545, 3.068, 21.25], [-5.853, 3.067, 21.213], [-3.199, 3.067, 21.271], [-0.536, 0.305, 21.27], [-5.854, 0.303, 21.293]]}, "structure_relaxed_in_r2scan": {"lattice_angstrom": [[0.0, 5.523, 0.0], [-7.971, -2.761, 0.0], [-2.665, -2.515, 38.095]], "species": ["Ir", "Ir", "Ir", "Ir", "Ir", "Ir", "Zr", "Ir", "Ir", "Zr", "Zr", "N", "N", "N", "N", "N", "Ga", "Ga", "Ga", "Ga", "Ga", "N", "N", "N", "N", "N", "Ga", "Ga", "Ga", "Ga", "Ga", "N", "N", "N", "N", "N", "Ga", "Ga", "Ga", "Ga", "Ga", "N", "N", "N", "N", "N", "Ga", "Ga", "Ga", "Ga", "Ga", "N", "N", "N", "N", "N", "Ga", "Ga", "Ga", "Ga", "Ga", "N", "N", "N", "N", "N", "Ga", "Ga", "Ga", "Ga", "Ga", "N", "N", "N", "N", "N", "Ga", "Ga", "Ga", "Ga", "Ga", "N", "N", "N", "N", "N", "Ga", "Ga", "Ga", "Ga", "Ga", "N", "N", "N", "N", "Ga", "Ga", "N", "Ga", "Ga", "Ga", "Zr", "Ir", "Ir", "Zr", "Zr", "Ir", "Ir", "Ir", "Ir", "Ir", "Ir", "Ir", "Zr", "Zr", "Zr", "Ir", "Ir", "Ir", "Ir", "Ir", "Ir", "Ir", "Ir", "Ir", "Zr", "Zr", "Zr", "Ir", "Ir", "Ir"], "cartesian_positions_angstrom": [[-7.172, -1.331, -14.805], [-7.172, 1.431, -14.812], [-1.876, 4.202, -14.771], [-4.491, -1.328, -14.769], [-4.497, 1.418, -14.763], [-1.882, 1.426, -14.762], [-3.187, 0.036, -12.817], [-0.388, 0.044, -12.752], [-5.988, 0.045, -12.751], [-5.615, 2.812, -12.776], [-0.759, 2.816, -12.774], [-1.57, 2.76, -10.733], [-4.807, 2.76, -10.733], [-6.384, -0.002, -10.696], [-7.964, 2.761, -10.696], [-3.188, 0.001, -10.659], [-3.189, 1.865, -10.089], [-4.783, -0.928, -10.062], [-1.595, 4.595, -10.061], [-6.382, 1.818, -10.015], [-7.967, -0.943, -10.014], [-3.188, 1.851, -8.124], [-4.786, -0.921, -8.101], [-1.59, 4.601, -8.101], [-6.378, 1.839, -8.082], [-7.969, -0.922, -8.082], [-3.188, 0.007, -7.477], [-1.6, 2.764, -7.459], [-4.776, 2.764, -7.459], [-6.371, -0.005, -7.444], [-0.005, 5.518, -7.444], [-6.376, -0.001, -5.502], [-3.188, 0.003, -5.52], [-4.781, 2.761, -5.51], [-0.001, -0.001, -5.502], [-1.596, 2.761, -5.51], [-0.002, 1.842, -4.864], [-4.778, -0.92, -4.867], [-6.375, 1.842, -4.864], [-1.598, 4.602, -4.867], [-3.188, 1.839, -4.866], [0.0, 1.841, -2.917], [-4.783, -0.92, -2.917], [-6.377, 1.841, -2.917], [-1.594, 4.602, -2.917], [-3.188, 1.841, -2.917], [-6.377, 0.0, -2.277], [-3.188, 0.0, -2.277], [-4.783, 2.761, -2.277], [0.0, 0.0, -2.277], [-1.594, 2.761, -2.277], [-6.377, 0.0, -0.32], [-3.188, 0.0, -0.32], [-4.783, 2.761, -0.32], [0.0, 0.0, -0.32], [-1.594, 2.761, -0.32], [0.0, 1.841, 0.32], [-4.783, -0.92, 0.32], [-6.377, 1.841, 0.32], [-1.594, 4.602, 0.32], [-3.188, 1.841, 0.32], [0.0, 1.841, 2.277], [-4.783, -0.92, 2.277], [-6.377, 1.841, 2.277], [-1.594, 4.602, 2.277], [-3.188, 1.841, 2.277], [-6.377, 0.0, 2.917], [-3.188, 0.0, 2.917], [-4.783, 2.761, 2.917], [0.0, 0.0, 2.917], [-1.594, 2.761, 2.917], [-6.371, -0.006, 4.866], [-3.189, 0.015, 4.872], [-4.77, 2.768, 4.87], [-0.007, -0.006, 4.865], [-1.608, 2.768, 4.87], [-0.012, 1.844, 5.48], [-4.768, -0.917, 5.515], [-6.367, 1.844, 5.48], [-1.611, 4.606, 5.515], [-3.189, 1.844, 5.542], [-0.021, 1.839, 7.415], [-6.36, 1.84, 7.415], [-4.756, -0.91, 7.474], [-1.624, 4.612, 7.475], [-3.19, 1.856, 7.522], [-3.19, 0.027, 8.186], [-7.961, 2.749, 8.024], [-6.391, -0.012, 8.021], [-1.574, 2.779, 8.129], [-4.806, 2.779, 8.128], [-7.922, 2.682, 9.929], [-6.433, -0.079, 9.925], [-1.534, 2.801, 10.096], [-4.848, 2.802, 10.096], [-6.403, 1.676, 10.694], [-7.95, -1.084, 10.698], [-3.191, 0.086, 10.235], [-1.519, 4.676, 10.778], [-4.865, -0.843, 10.772], [-3.192, 2.058, 10.817], [-3.197, 0.211, 13.055], [-0.539, 0.339, 13.099], [-5.849, 0.338, 13.092], [-5.826, 3.091, 13.17], [-0.564, 3.088, 13.181], [-3.194, 2.965, 13.206], [-7.186, 1.69, 15.142], [-7.174, -1.073, 15.148], [-4.52, -1.082, 15.154], [-1.869, 4.442, 15.159], [-4.528, 1.653, 15.156], [-1.86, 1.653, 15.159], [-3.194, 0.286, 17.215], [-0.538, 3.058, 17.201], [-5.852, 3.058, 17.201], [-3.194, 3.041, 17.189], [-0.538, 0.3, 17.194], [-5.853, 0.299, 17.19], [-1.866, 1.676, 19.236], [-7.176, 1.674, 19.228], [-4.526, -1.084, 19.225], [-4.527, 1.676, 19.234], [-1.864, 4.434, 19.238], [-7.178, -1.081, 19.231], [-3.192, 0.292, 21.258], [-0.539, 3.055, 21.26], [-5.852, 3.06, 21.218], [-3.19, 3.058, 21.274], [-0.543, 0.293, 21.275], [-5.85, 0.296, 21.31]]}}], "notes_on_the_results": {"notes": ["the search could add or remove atoms at the chemical potentials given, as if from a reservoir, and the interface energy includes what that gained; had the two crystals been their only source, with pure elements left over, the same cells would give 2.06 J/m², or less if those elements reacted in turn"]}, "run_times": ["structure search with the learned potential PET-MAD, 2 runs (74 to 131 atoms): 458 to 923 s each on 16 vCPUs (AMD EPYC).", "r²SCAN relaxation in our DFT code, 2 runs (74 to 131 atoms): 78 to 203 s each on 16 vCPUs (AMD EPYC, Intel Xeon).", "r²SCAN single point in our DFT code (74 atoms): 175 s on 16 vCPUs (AMD EPYC).", "r²SCAN single point in our DFT code (131 atoms): 192 s on 16 vCPUs (AMD EPYC)."]}